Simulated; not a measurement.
{"formula": "NaAg2PtBr8", "space_group": "P2/m", "property": "Bader charges", "method": {"name": "r²SCAN+rVV10, with Bader's analysis of the density", "program": "our DFT code", "known_error": "In our tests on over 100 crystals, our DFT code's and VASP's mean charges of an element differed by 0.01 e in the median, and by about 0.3 e at most, in perchlorates, where our DFT code's match a calculation with all the electrons."}, "notes": ["Sites are numbered by element in the order of the structure's list, and are given only where an element's atoms differ by 0.05 e or more.", "A Bader charge is not an oxidation state: in a salt it's usually smaller, and in an alloy it also counts how the atoms share the space.", "Our own script averages the atoms' charges, and gives any maximum of the density on a bond between two like atoms of a non-metal or metalloid to those atoms.", "Electrons between the atoms, as in an electride, count as an atom's unless the density has a maximum there.", "The values leave out spin–orbit coupling."], "caution": "The crystal's structure or ground state is in some doubt; see the notes after the results.", "values": {"mean_charges_e": {"Na": 0.87, "Ag": 0.58, "Pt": 0.66, "Br": -0.34}, "charges_of_unlike_sites_e": {"Br1": -0.43, "Br2": -0.23, "Br3": -0.34}, "mean_basin_volumes_Å3": {"Na": 9.2, "Ag": 19.2, "Pt": 16.0, "Br": 32.2}}, "structure": {"cell": {"a": 6.798, "b": 7.989, "c": 6.463, "beta": 113.44}, "sites": [["Na", "1a", 0, 0, 0], ["Ag", "2j", 0.5, 0.2274, 0], ["Pt", "1b", 0, 0.5, 0], ["Br", "2m", 0.2469, 0, 0.7183], ["Br", "2n", 0.2258, 0.5, 0.7784], ["Br", "4o", 0.2355, 0.2847, 0.2579]], "relaxed_in": "r²SCAN+rVV10", "starting_structure": "a calculated one from the Alexandria database"}, "ground_state": {"method": "r²SCAN+rVV10", "program": "our DFT code", "energy_above_hull_meV_per_atom": 21, "magnetic_order": "none"}, "notes_on_the_results": {"notes": ["The remaining notes are on the crystal's structure and ground state.", "The ground state's Fermi level lies about 0.3 eV below a gap of about 0.8 eV, with 1 hole between them for every 12 atoms.", "In our runs, under 1% of the halogen-rich crystals that began from a measured structure were metals without moments. So the real crystal may distort, split its valences or take moments, and have a gap, though HSE06 seldom opened one in such a metal's own structure."]}, "run_times": {"this_property": ["Our DFT code, r²SCAN+rVV10 single point with Bader charges (12 atoms, 280 k-points): 25 s on 16 vCPUs (Intel Xeon)."]}}